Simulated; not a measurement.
{"formula": "Zn2AlSb(OH)12", "space_group": "P-3", "property": "Mössbauer parameters", "of": {"nucleus": "121Sb"}, "method": {"name": "r²SCAN+rVV10", "program": "dft", "known_error": "In our tests its isomer shifts missed 16 measured ones by 0.5 mm/s on average, and its quadrupole couplings missed 83 measured ones of various elements, three of them Sb's, by 10% in the median."}, "notes": ["The parameters are for atoms at rest. Velocities are for the γ ray of 37.13 keV. The coupling is eQVzz, for the ground level's tabulated quadrupole moment Q of −543 mb (Stone, IAEA, INDC(NDS)-0833, 2021).", "The isomer shift is against InSb, from the density at the nucleus by a straight line that is fitted to the measured shifts of 16 sites. In our tests that line put InSb itself at +0.47 mm/s, and not at zero. How well it ranks similar crystals hasn't been tested.", "Spin–orbit coupling is left out, which can move the gradients at and beside Sb. In our tests it moved some heavy elements' by next to nothing, and Bi's in Bi₂Se₃ by over half.", "The remaining notes are on the crystal's structure and ground state.", "The gap in r²SCAN+rVV10 is typically 20 to 30% too narrow, by our tests."], "structure": {"cell": {"a": 5.361, "c": 9.74}, "sites": [["Zn", "2d", "1/3", "2/3", 0.0096], ["Al", "1a", 0, 0, 0], ["Sb", "1b", 0, 0, 0.5], ["O", "6g", 0.0045, 0.3071, 0.8983], ["O", "6g", 0.1315, 0.3398, 0.6198], ["H", "6g", 0.0325, 0.3118, 0.7992], ["H", "6g", 0.12, 0.6578, 0.6142]], "relaxed_in": "r²SCAN+rVV10", "starting_structure": "a calculated one from the Materials Project"}, "values": {"sites": {"Sb": {"isomer_shift_mm_per_s": 8.65, "quadrupole_coupling_mm_per_s": 0.18, "Vzz_1e21_V_per_m2": -0.41, "asymmetry": 0, "Vzz_axis": "along c"}}}, "ground_state": {"method": "r²SCAN+rVV10", "program": "dft", "energy_above_hull_meV_per_atom": 4, "magnetic_order": "none"}, "notes_on_the_results": {"notes": ["By Löwdin's projections, Sb's valence shell holds 0.97 s and 1.71 p electrons, of which the p orbital along the axis of Vzz holds 0.58 electrons, and the two across it 0.57 each on average. These counts move charge from anions to cations, so they compare only between sites with like neighbours, and to about 0.03 electron. In our tests an imbalance of under 0.2 electron followed the gradient poorly. In a few test crystals an s electron was worth about −19 mm/s of shift, and a p electron +1."]}, "run_times": {"this_property": ["r²SCAN+rVV10 single point with electric field gradients (28 atoms, 196 k-points): 11 s on 16 vCPUs (Intel Xeon).", "r²SCAN+rVV10 single point (28 atoms, 196 k-points): 9 s on 16 vCPUs (Intel Xeon).", "Together these used 5.3 vCPU-minutes."]}}